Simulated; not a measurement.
{"formula": "YZn2", "space_group": "Imma", "property": "plasma frequency and Fermi velocity", "method": {"name": "r²SCAN", "program": "The DFT code and BoltzTraP2 26.3.1", "known_error": "In our tests on 28 metals, its plasma frequencies missed the measured ones by 13% in the median and were mostly too high, most of all in the magnets Fe and FeSn, at 1.7 and 2.6 times the measured."}, "notes": ["BoltzTraP2 interpolated the bands from 712 irreducible k-points. The sums over the Fermi surface are at 300 K, without spin–orbit coupling. The plasma frequency is Drude's, unscreened. All electrons are taken to have one mean free path λ, which isn't calculated. Correlations that make electrons heavier are left out."], "values": {"plasma_frequency_eV": 4.12, "rms_fermi_velocity_1e5_m_per_s": 5.0, "resistivity_times_mean_free_path_1e-16_ohm_m2": 15.5, "lowest_plasma_frequency_eV": 3.72, "highest_plasma_frequency_eV": 4.72, "resistivity_times_mean_free_path_along_best_axis_1e-16_ohm_m2": 13.1, "resistivity_times_mean_free_path_along_worst_axis_1e-16_ohm_m2": 18.2}, "structure": {"cell": {"a": 4.426, "b": 7.1, "c": 7.53}, "sites": [["Y", "4e", 0, 0.25, 0.0285], ["Zn", "8h", 0, 0.0427, 0.666]], "relaxed_in": "r²SCAN", "starting_structure": "a calculated one from the Open Quantum Materials Database"}, "ground_state": {"method": "r²SCAN", "program": "dft", "energy_above_hull_meV_per_atom": 0, "magnetic_order": "none"}, "notes_on_the_results": {"notes": ["The plasma frequency is 4.72 eV along a, 3.83 along b and 3.72 along c, with a root mean square of 4.12. On their own k-mesh, these sums have 0.51 states per eV and atom at the Fermi level.", "The resistivity times λ is 13.1 × 10⁻¹⁶ Ω m² along a, 15.9 along b and 18.2 along c, with a harmonic mean of 15.5."]}, "run_times": {"this_property": ["r²SCAN single point with band energies (6 atoms, 360 k-points, bands at 112 k-points): 12 s on 4 vCPUs (AMD EPYC).", "r²SCAN single point with band energies, 4 runs (6 atoms, 360 k-points): from 8 s (bands at 317 k-points) to 12 s (bands at 712 k-points) on 16 vCPUs (AMD EPYC), summing to 38 s.", "BoltzTraP2, band interpolation and Boltzmann transport, 3 runs (6 atoms, 5 bands): from 6 s (112 irreducible k-points) to 7 s (712 irreducible k-points) on 4 vCPUs (Intel Xeon), summing to 19 s.", "Together these used 12 vCPU-minutes."]}}